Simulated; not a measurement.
{"formula": "Cs3Sb2Br9", "space_group": "P-3m1", "property": "the gap and the moments in a hybrid functional", "method": {"name": "a hybrid functional, starting from the crystal as relaxed in r²SCAN+rVV10", "program": "dft", "settings": {"hybrid": "PBE0"}, "run_in": "PBE0", "as_run": ["The DFT code calculated the crystal as relaxed in r²SCAN+rVV10, with no atom moved, in PBE0, which has 25% exact exchange at every range, with the rest of exchange and correlation from PBE."], "in_general": "Bands and any moments are made self-consistent in the hybrid from the ground state's magnetic order, with atoms held and without spin–orbit coupling. The less a crystal screens, the more exact exchange it needs. In our tests against 125 nonmagnetic solids' measured gaps, HSE06 was mostly nearer where PBE0 gave under 5 eV, which averaged 0.5 too wide. PBE0 was nearer above. Beyond 6.5 eV both fell short. The DFT code gives the levels and the moments, and our own scripts find the band edges among them."}, "notes": ["The DFT code calculated the crystal as relaxed in r²SCAN+rVV10, with no atom moved, in PBE0, which has 25% exact exchange at every range, with the rest of exchange and correlation from PBE."], "structure": {"cell": {"a": 7.829, "c": 9.668}, "sites": [["Cs", "1a", 0, 0, 0], ["Cs", "2d", "1/3", "2/3", 0.3305], ["Sb", "2d", "1/3", "2/3", 0.8087], ["Br", "3e", 0.5, 0, 0], ["Br", "6i", 0.1676, 0.8324, 0.6602]], "relaxed_in": "r²SCAN+rVV10", "starting_structure": "a measured one from the Crystallography Open Database"}, "values": {"band_gap_by_PBE0_in_eV": 3.02}, "notes_on_the_results": {"notes": ["Band gap (PBE0): 3.02 eV, direct, at Γ. r²SCAN+rVV10's own gap is 2.01 eV, and direct."]}, "run_times": {"this_calculation": ["PBE0 single point with band energies (14 atoms, 18 k-points, bands at 2 k-points): 16 s on 16 vCPUs (AMD EPYC)."]}}